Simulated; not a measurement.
{"formula": "Cu3TaTeSe3", "space_group": "R3m", "property": "barrier to an ion's migration", "of": {"ion": "Cu", "charge": 1, "mechanism": "interstitial", "path": "the easiest"}, "method": {"name": "HSE06 in a supercell, on paths from nudged elastic bands in the learned potential PET-MAD", "program": "The DFT code, with UPET 0.3.1 and ASE 3.30 for the paths", "known_error": "In our tests on 21 barriers of charged defects in insulators, nearly all of them vacancies, HSE06 missed the measured one by 0.16 eV on average and was too low in 17, where r²SCAN missed by 0.13 eV."}, "notes": ["The barrier is the least energy, above the lowest form of one isolated interstitial, at which the hops that were found join into an endless path. The energy to make the interstitial, its binding to other defects, and zero-point motion are left out.", "The supercell has 64 atoms and repeats every 11.5 Å, with the crystal's lattice held. The interstitial is made by adding Cu⁺, against a uniform background charge, so no polaron goes with it. The lattice is r²SCAN's, and HSE06's own could give another barrier. The potential has no notion of charge, so its own energies may be those of another charge.", "The potential's own figures, the hops' lengths and the size corrections come from structures that the learned potential PET-MAD relaxed and DFT didn't. The potential was trained on r²SCAN, and has no notion of charge.", "Each energy has its own size correction, for the strain between the defect and its periodic copies, which the potential finds in a cell of 256 atoms.", "HSE06 samples the supercell's whole zone with one special k-point.", "The search follows a limited number of forms and hops, and can miss a lower path.", "Fixed settings of the search for hops, unless a run says otherwise: BFGS relaxes the defect's forms to 0.015 eV/Å or for 150 steps, whichever comes first. Each hop is first relaxed halfway along, in up to 5 of the roomiest ways past the atoms in between. Only hops that may bear on a barrier, and a few more, get a band, by one of those ways. Another way gets one only if its middle lies below that band's top, so a lower way can be missed. A band starts with 5 to 9 images between its ends, and has springs of 1 eV/Å² and the improved tangent. FIRE moves it to 0.3 eV/Å or for 25 steps, and then, with its top image climbing and looser limits for the others, to 0.04 eV/Å or for 80 steps. A band that passes a resting place is split there. A top image that hasn't settled is then moved on its own, by BFGS. A hop is given up if its ends relax to other places, if over 0.12 eV/Å is left on its top image, or if an atom jumps over 2.2 Å between images. In a larger cell BFGS relaxes each form and saddle to 0.01 eV/Å or for 110 steps, with a saddle kept from moving along its unstable mode, or along its band if none is found. It counts as lost there if its fastest atom's distance to one of its 4 nearest neighbours changes by over 0.3 Å. Any band still running 120 minutes into the search is stopped, and so is any relaxation at 180 minutes.", "Fixed settings of the denser bands in PET-MAD: up to 12 hops that still have no saddle, and may decide the easiest path or the barrier that was asked for, get such bands from two starts, and keep the lower. Those have 7 to 35 images between their ends, whatever number the run has set, and springs of 5 eV/Å². FIRE moves them whole for up to 250 steps, and only then do their top images climb, by BFGS. They are given up 220 minutes into the search, and in this potential the search's other two limits on time are 180 minutes longer than usual.", "Fixed settings of DFT's correction of a hop: it takes up to 10 quasi-Newton steps, which start from the potential's force constants and move no atom over 0.2 Å. They end once the next is predicted to change the energy by under 0.02 eV, or 0.06 after the last that is allowed, and that change is added. A saddle whose first forces reach 0.15 eV/Å (rms) is also tested by a step off it, if any step is left. HSE06 takes its own such steps after the semilocal functional's, from that one's geometry and force constants wherever it has settled the cell.", "The values leave out spin–orbit coupling.", "The remaining notes are on the crystal's structure and ground state.", "r²SCAN puts Cu's and Ag's filled d levels too high, so such a compound's gap is typically 0.6 to 1.1 eV too narrow, and can close."], "structure": {"cell": {"a": 8.197, "c": 9.766}, "sites": [["Cu", "9b", 0.1654, 0.8346, 0], ["Ta", "3a", 0, 0, 0.1674], ["Te", "3a", 0, 0, 0.4388], ["Se", "9b", 0.1716, 0.8284, 0.7498]], "relaxed_in": "r²SCAN", "starting_structure": "a guess, made by putting other elements into another crystal's structure, and relaxing or resizing it with learned potentials"}, "values": {"barrier_eV": 0.18, "path_crosses_the_crystal": "in all three directions", "hops_calculated_in_DFT": [{"between": "form A and form B", "length_Å": 2.03, "saddle_above_the_lowest_form_eV": 0.14}, {"between": "form A and form B", "length_Å": 2.57, "saddle_above_the_lowest_form_eV": 0.18}], "energy_above_the_lowest_form_eV": {"form A": 0.0, "form B": 0.09, "form C": 0.19}, "neighbours_of_the_moving_ion": {"at_the_limiting_saddle": "2 Se at 2.38 to 2.44 Å and 1 Te at 2.53 Å", "nearest_other_atom_there": "Cu at 2.49 Å", "nearest_Se_there_had_they_not_moved": "2.28 to 2.37 Å"}, "size_correction_in_the_barrier_eV": 0.0, "by_the_learned_potential_alone": {"barrier_eV": 0.12, "energies_along_the_limiting_hop_without_size_correction_eV": [0.0, 0.06, 0.11, 0.12, 0.12, 0.09, 0.02], "limiting_hop_bows_by_Å": 0.2}}, "ground_state": {"method": "r²SCAN", "program": "dft", "energy_above_hull_meV_per_atom": 0, "magnetic_order": "none"}, "notes_on_the_results": {"notes": ["As the potential relaxes it, without DFT, the interstitial can rest in several forms. Form A is at (0.28, 0.14, 0.62), with 2 Se at 2.54 Å, 2 Te at 2.71 to 3.16 Å and 3 Cu at 2.58 to 2.76 Å. Form B, which is 0.02 eV higher, is at (0.17, 0.35, 0.50), with 3 Se at 2.51 Å, 1 Te at 2.64 Å and 4 Cu at 2.83 Å. Form C, which is 0.14 eV higher, is at (0.00, 0.00, 0.85), with 3 Se at 2.56 Å, 1 Ta at 3.17 Å and 3 Cu at 2.69 Å.", "For comparison, r²SCAN by the DFT code puts the limiting saddle 0.15 eV above the same form of the interstitial, with the same correction for the cell's size, where HSE06 has 0.18. r²SCAN's forces were already small for the interstitial and the saddle, which it left as the potential had relaxed them.", "On the interstitial as the potential had relaxed it, HSE06 found forces of 0.13 eV/Å (rms), and took 1 step, which moved atoms by up to 0.06 Å. On the saddle as the potential had relaxed it, HSE06 found forces of 0.14 eV/Å (rms), and took 1 step, which moved atoms by up to 0.11 Å.", "Of 6 candidate hops, the potential has a finished band for 4. With no correction for the cell's size, it has the limiting hop's top at 0.12 eV. The lowest hops that this calculation left to the potential are one from form B to form C, of 2.30 Å, with its top at 0.18 eV; one from form A to form A, of 3.41 Å along a, at 0.48 eV. Those with no finished band include one from form A to form C, of 2.96 Å, whose roughly relaxed middle lies at 0.46 eV.", "In the supercell the potential has 0.12 eV for the saddle that limits its own easiest path, and on the same structures, with no atom moved, a second potential, PET-OMat, has 0.17 eV."]}, "run_times": {"this_property": ["HSE06 single point, 11 runs: from 15 s (8 atoms, 32 k-points) to 2.7 min (65 atoms, 1 k-point, charged cell) on 16 vCPUs, summing to 17 min.", "The learned potential PET-MAD, relaxations and nudged elastic bands for an interstitial's hops, then single points of the smaller cell in PET-OMat (65 atoms, at least 4 paths, minima and saddles relaxed again with 257 atoms): 3.2 min on 16 vCPUs (Intel Xeon).", "The learned potential PET-MAD, finite-difference Hessian to precondition DFT's steps, 5 runs (65 atoms): 33 to 49 s each on 4 vCPUs, summing to 3.3 min.", "r²SCAN single point, 5 runs (65 atoms, 1 k-point, charged cell): 58 to 59 s each on 4 vCPUs (Intel Xeon), summing to 4.9 min.", "Together these used 6.1 vCPU-hours."]}}